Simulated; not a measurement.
{"formula": "CaLaRh", "space_group": "R-3m", "property": "plasma frequency and Fermi velocity", "method": {"name": "r²SCAN+rVV10", "program": "The DFT code and BoltzTraP2 26.3.1", "known_error": "In our tests on 28 metals, its plasma frequencies missed the measured ones by 13% in the median and were mostly too high, most of all in the magnets Fe and FeSn, at 1.7 and 2.6 times the measured."}, "notes": ["BoltzTraP2 interpolated the bands from 2475 irreducible k-points. The sums over the Fermi surface are at 300 K, without spin–orbit coupling. The plasma frequency is Drude's, unscreened. All electrons are taken to have one mean free path λ, which isn't calculated. Correlations that make electrons heavier are left out."], "caution": "The crystal's structure or ground state is in some doubt; see the notes after the results.", "structure": {"cell": {"a": 4.125, "c": 38.2}, "sites": [["Ca", "6c", 0, 0, 0.1222], ["La", "6c", 0, 0, 0.2909], ["Rh", "6c", 0, 0, 0.4109]], "relaxed_in": "r²SCAN+rVV10", "starting_structure": "a calculated one from the Alexandria database"}, "values": {"plasma_frequency_eV": 2.14, "rms_fermi_velocity_1e5_m_per_s": 4.06, "resistivity_times_mean_free_path_1e-16_ohm_m2": 45.9, "lowest_plasma_frequency_eV": 1.69, "highest_plasma_frequency_eV": 2.34, "resistivity_times_mean_free_path_along_best_axis_1e-16_ohm_m2": 39.5, "resistivity_times_mean_free_path_along_worst_axis_1e-16_ohm_m2": 68.3}, "ground_state": {"method": "r²SCAN+rVV10", "program": "dft", "energy_above_hull_meV_per_atom": 100, "magnetic_order": "none"}, "notes_on_the_results": {"notes": ["The plasma frequency is 2.34 eV in the ab plane and 1.69 along c, with a root mean square of 2.14. On their own k-mesh, these sums have 0.33 states per eV and atom at the Fermi level.", "The resistivity times λ is 39.5 × 10⁻¹⁶ Ω m² in the ab plane and 68.3 along c, with a harmonic mean of 45.9.", "The remaining notes are on the crystal's structure and ground state.", "Another structure of this formula, one built by analogy with a form of LaMgRh, in space group Pnma, lies 22 meV per atom below the crystal."]}, "run_times": {"this_property": ["r²SCAN+rVV10 single point with band energies (6 atoms, 256 k-points, bands at 49 k-points): 15 s on 4 vCPUs (Intel Xeon).", "r²SCAN+rVV10 single point with band energies, 9 runs (6 atoms, 256 k-points): from 10 s (bands at 130 k-points) to 35 s (bands at 1,238 k-points) on 16 vCPUs (Intel Xeon), summing to 3.6 min.", "BoltzTraP2, band interpolation and Boltzmann transport, 5 runs (6 atoms, 4 bands): from 2 s (49 irreducible k-points) to 32 s (2,475 irreducible k-points) on 4 vCPUs (Intel Xeon), summing to 49 s.", "Together these used 62 vCPU-minutes."]}}